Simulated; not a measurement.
{"material": "amorphous Sr₀.₆Hf₀.₄O₁.₄ on GaN", "family": "amorphous insulators on GaN and silicon carbide", "design": {"channel": "GaN", "host": "Sr", "guest": "Hf", "share": 0.4, "nitrogen": 0}, "what": "one periodic stack of amorphous Sr₀.₆Hf₀.₄O₁.₄ and GaN(0001), with two interfaces", "formula": "Ga120Hf18Sr27H18N120O72", "method": "Quenched from the melt with the learned potential PET-MAD, and partly relaxed in r²SCAN with the channel's inner planes held. The barriers use this stack's line-up, HSE06 edges for the channel, and dielectric-dependent PBE0 edges for the vibrating glass. The channel is two mirrored halves, whose backs are capped with hydrogen and face each other across a gap.", "check_against_measurements": {"summary": "Barriers for holes were compared with 18 photoemission values from three groups, mostly of simple oxides on GaN. A change of insulator within one group's values was 0.63 eV off, against 1.03 eV for predicting no change, but among the metal oxides alone it was hardly better than predicting no change. Barriers for electrons failed the same check (1.6 eV off, no better than no change), and oxynitrides, the interface's own dipole and the other properties are unchecked.", "properties": {"barrier for holes": {"bar": "missed, with an error in a change of 0.63 eV, where 0.5 was allowed and predicting no change gives 1.03", "least_change_taken_as_resolved": "0.65 eV"}}, "failed": {"barrier for electrons": "an error in a change of 1.63 eV, against a bar of 0.50 and 1.60 for predicting no change"}}, "known_limit": "Against 12 measured cases on GaN and SiC, ten of this method's conduction edges were within about 0.8 eV, as often high as low. MgO's was about 3 eV too low, and that of an oxide of Al and Ti 1.5 eV too high. So a change in the barrier for electrons between insulators was no better than predicting none.", "caveats": ["By our own rule, a cell is partly crystallised if its cations' strongest Bragg peak is over half a perfect crystal's. Glassy ones have 0.15 to 0.4 of it, and some lie between.", "The hybrid's gaps of these glasses can miss those of real films by about 2 eV either way. Silica's is 9.9 eV against a measured 8.9 (Afanas'ev and Stesmans, 2000), and MgO's barriers on GaN are 2.3 eV for holes and 0.1 for electrons, against a measured 1.2 and 2.8 (Supardan and colleagues, 2019)."], "quench_ps": 13.8, "partly_crystallised": false, "strongest_bragg_peak_of_the_cations": 0.213, "barriers_ev": {"electrons": 1.947, "holes": 0.468}, "r2scan_gap_at_one_k_point_ev": 0.896, "largest_force_left_ev_angstrom": 0.092, "structure_from_learned_potential": {"lattice_angstrom": [[9.567, 5.524, 0.0], [-9.567, 5.524, 0.0], [0.0, 0.0, 49.092]], "sites_fractional": [["Ga", 0.0109, 0.5015, 0.5737], ["Ga", 0.1554, 0.8289, 0.5722], ["Ga", 0.9968, 0.0076, 0.5709], ["Ga", 0.1634, 0.3371, 0.5643], ["Ga", 0.3269, 0.6769, 0.5735], ["Ga", 0.3268, 0.1596, 0.5709], ["Ga", 0.4878, 0.5006, 0.5732], ["Ga", 0.6733, 0.8341, 0.5729], ["Ga", 0.4953, 0.9946, 0.5665], ["Ga", 0.6665, 0.3425, 0.5752], ["Ga", 0.8339, 0.6682, 0.5624], ["Ga", 0.8243, 0.1612, 0.5743], ["N", 0.1623, 0.67, 0.5574], ["N", 0.3269, 0.9926, 0.558], ["N", 0.167, 0.1707, 0.5572], ["N", 0.3271, 0.509, 0.5579], ["N", 0.5055, 0.8326, 0.5585], ["N", 0.4948, 0.3338, 0.5602], ["N", 0.6608, 0.6611, 0.5584], ["N", 0.8298, 0.0023, 0.5578], ["N", 0.6609, 0.1706, 0.5603], ["N", 0.8395, 0.5008, 0.5595], ["N", 0.9968, 0.8413, 0.5568], ["N", 0.9901, 0.3269, 0.5586], ["Ga", 0.1664, 0.6669, 0.5187], ["Ga", 0.3317, 0.9986, 0.518], ["Ga", 0.1668, 0.166, 0.5175], ["Ga", 0.3343, 0.503, 0.5181], ["Ga", 0.5007, 0.8319, 0.5185], ["Ga", 0.5, 0.3337, 0.5198], ["Ga", 0.6635, 0.6663, 0.518], ["Ga", 0.8326, 0.0005, 0.5188], ["Ga", 0.6674, 0.1684, 0.5192], ["Ga", 0.8345, 0.4972, 0.5185], ["Ga", 0.0022, 0.8364, 0.5173], ["Ga", 0.9966, 0.3323, 0.5183], ["N", 0.0, 0.5, 0.5056], ["N", 0.1667, 0.8333, 0.5056], ["N", 0.0, 0.0, 0.5056], ["N", 0.1667, 0.3333, 0.5056], ["N", 0.3333, 0.6667, 0.5056], ["N", 0.3333, 0.1667, 0.5056], ["N", 0.5, 0.5, 0.5056], ["N", 0.6667, 0.8333, 0.5056], ["N", 0.5, 0.0, 0.5056], ["N", 0.6667, 0.3333, 0.5056], ["N", 0.8333, 0.6667, 0.5056], ["N", 0.8333, 0.1667, 0.5056], ["Ga", 0.0, 0.5, 0.4657], ["Ga", 0.1667, 0.8333, 0.4657], ["Ga", 0.0, 0.0, 0.4657], ["Ga", 0.1667, 0.3333, 0.4657], ["Ga", 0.3333, 0.6667, 0.4657], ["Ga", 0.3333, 0.1667, 0.4657], ["Ga", 0.5, 0.5, 0.4657], ["Ga", 0.6667, 0.8333, 0.4657], ["Ga", 0.5, 0.0, 0.4657], ["Ga", 0.6667, 0.3333, 0.4657], ["Ga", 0.8333, 0.6667, 0.4657], ["Ga", 0.8333, 0.1667, 0.4657], ["N", 0.1667, 0.6667, 0.4527], ["N", 0.3333, 1.0, 0.4527], ["N", 0.1667, 0.1667, 0.4527], ["N", 0.3333, 0.5, 0.4527], ["N", 0.5, 0.8333, 0.4527], ["N", 0.5, 0.3333, 0.4527], ["N", 0.6667, 0.6667, 0.4527], ["N", 0.8333, 1.0, 0.4527], ["N", 0.6667, 0.1667, 0.4527], ["N", 0.8333, 0.5, 0.4527], ["N", 0.0, 0.8333, 0.4527], ["N", 1.0, 0.3333, 0.4527], ["Ga", 0.1667, 0.6667, 0.4128], ["Ga", 0.3333, 1.0, 0.4128], ["Ga", 0.1667, 0.1667, 0.4128], ["Ga", 0.3333, 0.5, 0.4128], ["Ga", 0.5, 0.8333, 0.4128], ["Ga", 0.5, 0.3333, 0.4128], ["Ga", 0.6667, 0.6667, 0.4128], ["Ga", 0.8333, 1.0, 0.4128], ["Ga", 0.6667, 0.1667, 0.4128], ["Ga", 0.8333, 0.5, 0.4128], ["Ga", 0.0, 0.8333, 0.4128], ["Ga", 1.0, 0.3333, 0.4128], ["N", 0.0, 0.5, 0.3998], ["N", 0.1667, 0.8333, 0.3998], ["N", 0.0, 0.0, 0.3998], ["N", 0.1667, 0.3333, 0.3998], ["N", 0.3333, 0.6667, 0.3998], ["N", 0.3333, 0.1667, 0.3998], ["N", 0.5, 0.5, 0.3998], ["N", 0.6667, 0.8333, 0.3998], ["N", 0.5, 0.0, 0.3998], ["N", 0.6667, 0.3333, 0.3998], ["N", 0.8333, 0.6667, 0.3998], ["N", 0.8333, 0.1667, 0.3998], ["Ga", 0.0, 0.5, 0.3599], ["Ga", 0.1667, 0.8333, 0.3599], ["Ga", 0.0, 0.0, 0.3599], ["Ga", 0.1667, 0.3333, 0.3599], ["Ga", 0.3333, 0.6667, 0.3599], ["Ga", 0.3333, 0.1667, 0.3599], ["Ga", 0.5, 0.5, 0.3599], ["Ga", 0.6667, 0.8333, 0.3599], ["Ga", 0.5, 0.0, 0.3599], ["Ga", 0.6667, 0.3333, 0.3599], ["Ga", 0.8333, 0.6667, 0.3599], ["Ga", 0.8333, 0.1667, 0.3599], ["N", 0.1667, 0.6667, 0.3469], ["N", 0.3333, 1.0, 0.3469], ["N", 0.1667, 0.1667, 0.3469], ["N", 0.3333, 0.5, 0.3469], ["N", 0.5, 0.8333, 0.3469], ["N", 0.5, 0.3333, 0.3469], ["N", 0.6667, 0.6667, 0.3469], ["N", 0.8333, 1.0, 0.3469], ["N", 0.6667, 0.1667, 0.3469], ["N", 0.8333, 0.5, 0.3469], ["N", 0.0, 0.8333, 0.3469], ["N", 1.0, 0.3333, 0.3469], ["H", 0.3333, 1.0, 0.3261], ["H", 0.1667, 0.1667, 0.3261], ["H", 0.3333, 0.5, 0.3261], ["H", 0.5, 0.8333, 0.3261], ["H", 0.6667, 0.6667, 0.3261], ["H", 0.6667, 0.1667, 0.3261], ["H", 0.8333, 0.5, 0.3261], ["H", 0.0, 0.8333, 0.3261], ["H", 1.0, 0.3333, 0.3261], ["Ga", 0.0043, 0.4986, 0.9986], ["Ga", 0.1699, 0.8311, 0.997], ["Ga", 0.9983, 0.9949, 0.9991], ["Ga", 0.1655, 0.331, 0.0021], ["Ga", 0.3352, 0.6659, 0.0004], ["Ga", 0.3294, 0.1665, 0.9974], ["Ga", 0.502, 0.5017, 0.0035], ["Ga", 0.6712, 0.8361, 0.9994], ["Ga", 0.5024, 0.9998, 0.9968], ["Ga", 0.6599, 0.3318, 0.999], ["Ga", 0.8352, 0.6657, 0.0083], ["Ga", 0.8353, 0.1673, 0.9983], ["N", 0.1677, 0.6655, 0.0126], ["N", 0.3351, 0.0015, 0.0106], ["N", 0.1646, 0.1619, 0.013], ["N", 0.334, 0.5002, 0.0142], ["N", 0.5025, 0.8341, 0.0124], ["N", 0.4956, 0.3305, 0.0136], ["N", 0.6706, 0.671, 0.0147], ["N", 0.8346, 0.0009, 0.0128], ["N", 0.6661, 0.1673, 0.0114], ["N", 0.8335, 0.4961, 0.0122], ["N", 0.0052, 0.8308, 0.0133], ["N", 0.9972, 0.3319, 0.0135], ["Ga", 0.1667, 0.6669, 0.0523], ["Ga", 0.3342, 0.0007, 0.0513], ["Ga", 0.1672, 0.1659, 0.0526], ["Ga", 0.3327, 0.5003, 0.0536], ["Ga", 0.5004, 0.8341, 0.0523], ["Ga", 0.4988, 0.3315, 0.053], ["Ga", 0.6658, 0.6681, 0.0545], ["Ga", 0.8338, 0.0007, 0.0524], ["Ga", 0.6664, 0.1658, 0.0518], ["Ga", 0.8335, 0.4968, 0.0533], ["Ga", 0.0037, 0.8358, 0.0535], ["Ga", 0.9989, 0.3326, 0.0528], ["N", 0.0, 0.5, 0.0659], ["N", 0.1667, 0.8333, 0.0659], ["N", 0.0, 0.0, 0.0659], ["N", 0.1667, 0.3333, 0.0659], ["N", 0.3333, 0.6667, 0.0659], ["N", 0.3333, 0.1667, 0.0659], ["N", 0.5, 0.5, 0.0659], ["N", 0.6667, 0.8333, 0.0659], ["N", 0.5, 0.0, 0.0659], ["N", 0.6667, 0.3333, 0.0659], ["N", 0.8333, 0.6667, 0.0659], ["N", 0.8333, 0.1667, 0.0659], ["Ga", 0.0, 0.5, 0.1058], ["Ga", 0.1667, 0.8333, 0.1058], ["Ga", 0.0, 0.0, 0.1058], ["Ga", 0.1667, 0.3333, 0.1058], ["Ga", 0.3333, 0.6667, 0.1058], ["Ga", 0.3333, 0.1667, 0.1058], ["Ga", 0.5, 0.5, 0.1058], ["Ga", 0.6667, 0.8333, 0.1058], ["Ga", 0.5, 0.0, 0.1058], ["Ga", 0.6667, 0.3333, 0.1058], ["Ga", 0.8333, 0.6667, 0.1058], ["Ga", 0.8333, 0.1667, 0.1058], ["N", 0.1667, 0.6667, 0.1188], ["N", 0.3333, 1.0, 0.1188], ["N", 0.1667, 0.1667, 0.1188], ["N", 0.3333, 0.5, 0.1188], ["N", 0.5, 0.8333, 0.1188], ["N", 0.5, 0.3333, 0.1188], ["N", 0.6667, 0.6667, 0.1188], ["N", 0.8333, 1.0, 0.1188], ["N", 0.6667, 0.1667, 0.1188], ["N", 0.8333, 0.5, 0.1188], ["N", 0.0, 0.8333, 0.1188], ["N", 1.0, 0.3333, 0.1188], ["Ga", 0.1667, 0.6667, 0.1587], ["Ga", 0.3333, 1.0, 0.1587], ["Ga", 0.1667, 0.1667, 0.1587], ["Ga", 0.3333, 0.5, 0.1587], ["Ga", 0.5, 0.8333, 0.1587], ["Ga", 0.5, 0.3333, 0.1587], ["Ga", 0.6667, 0.6667, 0.1587], ["Ga", 0.8333, 1.0, 0.1587], ["Ga", 0.6667, 0.1667, 0.1587], ["Ga", 0.8333, 0.5, 0.1587], ["Ga", 0.0, 0.8333, 0.1587], ["Ga", 1.0, 0.3333, 0.1587], ["N", 0.0, 0.5, 0.1718], ["N", 0.1667, 0.8333, 0.1718], ["N", 0.0, 0.0, 0.1718], ["N", 0.1667, 0.3333, 0.1718], ["N", 0.3333, 0.6667, 0.1718], ["N", 0.3333, 0.1667, 0.1718], ["N", 0.5, 0.5, 0.1718], ["N", 0.6667, 0.8333, 0.1718], ["N", 0.5, 0.0, 0.1718], ["N", 0.6667, 0.3333, 0.1718], ["N", 0.8333, 0.6667, 0.1718], ["N", 0.8333, 0.1667, 0.1718], ["Ga", 0.0, 0.5, 0.2116], ["Ga", 0.1667, 0.8333, 0.2116], ["Ga", 0.0, 0.0, 0.2116], ["Ga", 0.1667, 0.3333, 0.2116], ["Ga", 0.3333, 0.6667, 0.2116], ["Ga", 0.3333, 0.1667, 0.2116], ["Ga", 0.5, 0.5, 0.2116], ["Ga", 0.6667, 0.8333, 0.2116], ["Ga", 0.5, 0.0, 0.2116], ["Ga", 0.6667, 0.3333, 0.2116], ["Ga", 0.8333, 0.6667, 0.2116], ["Ga", 0.8333, 0.1667, 0.2116], ["N", 0.1667, 0.6667, 0.2247], ["N", 0.3333, 1.0, 0.2247], ["N", 0.1667, 0.1667, 0.2247], ["N", 0.3333, 0.5, 0.2247], ["N", 0.5, 0.8333, 0.2247], ["N", 0.5, 0.3333, 0.2247], ["N", 0.6667, 0.6667, 0.2247], ["N", 0.8333, 1.0, 0.2247], ["N", 0.6667, 0.1667, 0.2247], ["N", 0.8333, 0.5, 0.2247], ["N", 0.0, 0.8333, 0.2247], ["N", 1.0, 0.3333, 0.2247], ["H", 0.3333, 1.0, 0.2454], ["H", 0.1667, 0.1667, 0.2454], ["H", 0.3333, 0.5, 0.2454], ["H", 0.5, 0.8333, 0.2454], ["H", 0.6667, 0.6667, 0.2454], ["H", 0.6667, 0.1667, 0.2454], ["H", 0.8333, 0.5, 0.2454], ["H", 0.0, 0.8333, 0.2454], ["H", 1.0, 0.3333, 0.2454], ["O", 0.4616, 0.5041, 0.6731], ["Sr", 0.9792, 0.7868, 0.8316], ["O", 0.9194, 0.0379, 0.7122], ["O", 0.088, 0.5046, 0.6069], ["O", 0.8371, 0.9876, 0.9101], ["O", 0.0921, 0.0317, 0.82], ["O", 0.7574, 0.5902, 0.6763], ["Hf", 0.6983, 0.0061, 0.9353], ["O", 0.2071, 0.7375, 0.7231], ["Sr", 0.7915, 0.3128, 0.6491], ["O", 0.4667, 0.047, 0.8003], ["O", 0.8253, 0.1568, 0.9609], ["Hf", 0.5108, 0.6604, 0.9397], ["O", 0.7746, 0.1778, 0.7538], ["O", 0.5528, 0.3416, 0.9065], ["O", 0.5366, 0.2647, 0.6692], ["O", 0.2241, 0.4095, 0.8305], ["Hf", 0.6898, 0.5315, 0.882], ["O", 0.1405, 0.3614, 0.6996], ["Sr", 0.8788, 0.1759, 0.8773], ["Sr", 0.4446, 0.3138, 0.6307], ["O", 0.5261, 0.552, 0.8642], ["Sr", 0.6448, 0.8043, 0.8746], ["Hf", 0.7511, 0.5693, 0.7607], ["O", 0.5412, 0.8409, 0.7928], ["Sr", 0.8236, 0.4182, 0.8149], ["Sr", 0.81, 0.3659, 0.9315], ["O", 0.591, 0.4289, 0.7288], ["Sr", 0.3027, 0.4989, 0.879], ["O", 0.3298, 0.196, 0.9595], ["O", 0.3233, 0.5335, 0.7532], ["Hf", 0.2868, 0.0527, 0.8073], ["O", 0.2137, 0.8824, 0.6535], ["O", 0.3406, 0.6571, 0.9622], ["O", 0.5218, 0.8241, 0.9175], ["O", 0.3327, 0.6944, 0.8492], ["O", 0.0391, 0.4604, 0.7906], ["O", 0.587, 0.5865, 0.7767], ["O", 0.6829, 0.3886, 0.611], ["O", 0.2037, 0.9499, 0.7737], ["Sr", 0.4971, 0.7086, 0.6377], ["Sr", 0.7636, 0.7961, 0.6977], ["Hf", 0.1313, 0.9862, 0.6335], ["O", 0.1869, 0.8212, 0.9603], ["Sr", 0.092, 0.1511, 0.9358], ["O", 0.0623, 0.3457, 0.909], ["Sr", 0.3218, 0.6109, 0.7052], ["O", 0.2347, 0.6459, 0.9141], ["Hf", 0.3373, 0.8374, 0.9361], ["O", 0.2073, 0.1559, 0.6584], ["O", 0.6945, 0.139, 0.9076], ["O", 0.3412, 0.7633, 0.6061], ["O", 0.6412, 0.641, 0.9146], ["O", 0.5199, 0.1093, 0.7256], ["Hf", 0.0883, 0.1697, 0.6914], ["Sr", 0.9647, 0.5996, 0.7001], ["O", 0.2718, 0.7313, 0.7971], ["O", 0.7102, 0.8278, 0.6089], ["Sr", 0.0828, 0.6842, 0.7662], ["Hf", 0.4203, 0.8714, 0.8267], ["O", 0.6544, 0.3608, 0.7761], ["Hf", 0.6917, 0.2876, 0.7391], ["O", 0.8016, 0.138, 0.6109], ["Sr", 0.0272, 0.3536, 0.7475], ["O", 0.5386, 0.5323, 0.9668], ["O", 0.9365, 0.8943, 0.6521], ["O", 0.1588, 0.3359, 0.9655], ["O", 0.9281, 0.1839, 0.8276], ["Hf", 0.5805, 0.4365, 0.6887], ["O", 0.0089, 0.0378, 0.6073], ["Sr", 0.7198, 0.079, 0.7999], ["O", 0.0784, 0.7952, 0.6069], ["Sr", 0.027, 0.9832, 0.7508], ["O", 0.2919, 0.1082, 0.6064], ["O", 0.3588, 0.4617, 0.9259], ["O", 0.2127, 0.1385, 0.7177], ["Sr", 0.3984, 0.9212, 0.756], ["O", 0.31, 0.9304, 0.9051], ["O", 0.3319, 0.25, 0.8028], ["Hf", 0.8389, 0.0039, 0.6356], ["O", 0.032, 0.5819, 0.8412], ["O", 0.9893, 0.9605, 0.9633], ["O", 0.4415, 0.504, 0.6085], ["O", 0.6722, 0.8268, 0.9614], ["O", 0.9579, 0.1789, 0.6584], ["Sr", 0.3385, 0.0502, 0.692], ["O", 0.8699, 0.6425, 0.7935], ["Hf", 0.4841, 0.3625, 0.9424], ["Sr", 0.3556, 0.3237, 0.7542], ["O", 0.2766, 0.93, 0.8398], ["O", 0.8135, 0.7257, 0.8646], ["O", 0.0141, 0.4932, 0.9611], ["Sr", 0.8703, 0.778, 0.9323], ["O", 0.5107, 0.9803, 0.959], ["Sr", 0.711, 0.0572, 0.7065], ["O", 0.8748, 0.4905, 0.7439], ["O", 0.5624, 0.7922, 0.7299], ["O", 0.666, 0.3965, 0.8512], ["O", 0.5986, 0.9853, 0.8472], ["O", 0.8646, 0.7353, 0.7358], ["Sr", 0.1173, 0.7125, 0.8837], ["O", 0.6828, 0.9146, 0.6629], ["O", 0.6385, 0.3502, 0.9623], ["O", 0.2667, 0.6279, 0.6574], ["O", 0.8668, 0.5762, 0.9045], ["O", 0.9772, 0.571, 0.6499], ["Hf", 0.1675, 0.6962, 0.6343], ["Sr", 0.5024, 0.1213, 0.8817], ["Hf", 0.1721, 0.5602, 0.8205], ["O", 0.7835, 0.315, 0.7009], ["Hf", 0.5, 0.6931, 0.765], ["O", 0.0906, 0.2077, 0.7727], ["Sr", 0.5229, 0.4564, 0.8218], ["Hf", 0.1627, 0.4787, 0.9402], ["Sr", 0.8291, 0.652, 0.6308], ["Sr", 0.1666, 0.3908, 0.6424], ["Hf", 0.1092, 0.2181, 0.8122]]}, "structure_after_r2scan": {"lattice_angstrom": [[9.567, 5.524, 0.0], [-9.567, 5.524, 0.0], [0.0, 0.0, 49.092]], "sites_fractional": [["Ga", 0.0143, 0.5022, 0.5742], ["Ga", 0.1566, 0.8292, 0.5723], ["Ga", 0.9979, 0.0078, 0.5713], ["Ga", 0.1645, 0.3376, 0.5654], ["Ga", 0.3283, 0.6766, 0.5741], ["Ga", 0.3281, 0.1595, 0.571], ["Ga", 0.4883, 0.5014, 0.5734], ["Ga", 0.6751, 0.8343, 0.5734], ["Ga", 0.4945, 0.9925, 0.568], ["Ga", 0.6689, 0.3432, 0.5752], ["Ga", 0.8344, 0.6678, 0.5629], ["Ga", 0.8246, 0.1611, 0.5746], ["N", 0.1645, 0.6709, 0.5576], ["N", 0.3278, 0.9924, 0.5581], ["N", 0.1681, 0.1711, 0.5575], ["N", 0.3277, 0.5089, 0.558], ["N", 0.5069, 0.8326, 0.5587], ["N", 0.4962, 0.3343, 0.5603], ["N", 0.6619, 0.6615, 0.5585], ["N", 0.8311, 0.0026, 0.558], ["N", 0.6605, 0.1692, 0.5605], ["N", 0.8418, 0.5015, 0.5594], ["N", 0.9976, 0.8411, 0.5571], ["N", 0.9911, 0.3271, 0.5589], ["Ga", 0.1667, 0.6671, 0.5189], ["Ga", 0.3321, 0.9984, 0.5183], ["Ga", 0.1669, 0.1664, 0.5179], ["Ga", 0.3339, 0.5029, 0.5183], ["Ga", 0.501, 0.8322, 0.5189], ["Ga", 0.5, 0.3339, 0.52], ["Ga", 0.6636, 0.6663, 0.5183], ["Ga", 0.8327, 0.0005, 0.519], ["Ga", 0.6668, 0.1678, 0.5196], ["Ga", 0.8349, 0.4975, 0.5188], ["Ga", 0.0022, 0.8365, 0.5176], ["Ga", 0.9969, 0.3322, 0.5187], ["N", 0.0, 0.5, 0.5056], ["N", 0.1667, 0.8333, 0.5056], ["N", 0.0, 0.0, 0.5056], ["N", 0.1667, 0.3333, 0.5056], ["N", 0.3333, 0.6667, 0.5056], ["N", 0.3333, 0.1667, 0.5056], ["N", 0.5, 0.5, 0.5056], ["N", 0.6667, 0.8333, 0.5056], ["N", 0.5, 0.0, 0.5056], ["N", 0.6667, 0.3333, 0.5056], ["N", 0.8333, 0.6667, 0.5056], ["N", 0.8333, 0.1667, 0.5056], ["Ga", 0.0, 0.5, 0.4657], ["Ga", 0.1667, 0.8333, 0.4657], ["Ga", 0.0, 0.0, 0.4657], ["Ga", 0.1667, 0.3333, 0.4657], ["Ga", 0.3333, 0.6667, 0.4657], ["Ga", 0.3333, 0.1667, 0.4657], ["Ga", 0.5, 0.5, 0.4657], ["Ga", 0.6667, 0.8333, 0.4657], ["Ga", 0.5, 0.0, 0.4657], ["Ga", 0.6667, 0.3333, 0.4657], ["Ga", 0.8333, 0.6667, 0.4657], ["Ga", 0.8333, 0.1667, 0.4657], ["N", 0.1667, 0.6667, 0.4527], ["N", 0.3333, 1.0, 0.4527], ["N", 0.1667, 0.1667, 0.4527], ["N", 0.3333, 0.5, 0.4527], ["N", 0.5, 0.8333, 0.4527], ["N", 0.5, 0.3333, 0.4527], ["N", 0.6667, 0.6667, 0.4527], ["N", 0.8333, 1.0, 0.4527], ["N", 0.6667, 0.1667, 0.4527], ["N", 0.8333, 0.5, 0.4527], ["N", 0.0, 0.8333, 0.4527], ["N", 1.0, 0.3333, 0.4527], ["Ga", 0.1667, 0.6667, 0.4128], ["Ga", 0.3333, 1.0, 0.4128], ["Ga", 0.1667, 0.1667, 0.4128], ["Ga", 0.3333, 0.5, 0.4128], ["Ga", 0.5, 0.8333, 0.4128], ["Ga", 0.5, 0.3333, 0.4128], ["Ga", 0.6667, 0.6667, 0.4128], ["Ga", 0.8333, 1.0, 0.4128], ["Ga", 0.6667, 0.1667, 0.4128], ["Ga", 0.8333, 0.5, 0.4128], ["Ga", 0.0, 0.8333, 0.4128], ["Ga", 1.0, 0.3333, 0.4128], ["N", 0.0, 0.5, 0.3998], ["N", 0.1667, 0.8333, 0.3998], ["N", 0.0, 0.0, 0.3998], ["N", 0.1667, 0.3333, 0.3998], ["N", 0.3333, 0.6667, 0.3998], ["N", 0.3333, 0.1667, 0.3998], ["N", 0.5, 0.5, 0.3998], ["N", 0.6667, 0.8333, 0.3998], ["N", 0.5, 0.0, 0.3998], ["N", 0.6667, 0.3333, 0.3998], ["N", 0.8333, 0.6667, 0.3998], ["N", 0.8333, 0.1667, 0.3998], ["Ga", 0.0, 0.5, 0.3599], ["Ga", 0.1667, 0.8333, 0.3599], ["Ga", 0.0, 0.0, 0.3599], ["Ga", 0.1667, 0.3333, 0.3599], ["Ga", 0.3333, 0.6667, 0.3599], ["Ga", 0.3333, 0.1667, 0.3599], ["Ga", 0.5, 0.5, 0.3599], ["Ga", 0.6667, 0.8333, 0.3599], ["Ga", 0.5, 0.0, 0.3599], ["Ga", 0.6667, 0.3333, 0.3599], ["Ga", 0.8333, 0.6667, 0.3599], ["Ga", 0.8333, 0.1667, 0.3599], ["N", 0.1667, 0.6667, 0.3469], ["N", 0.3333, 1.0, 0.3469], ["N", 0.1667, 0.1667, 0.3469], ["N", 0.3333, 0.5, 0.3469], ["N", 0.5, 0.8333, 0.3469], ["N", 0.5, 0.3333, 0.3469], ["N", 0.6667, 0.6667, 0.3469], ["N", 0.8333, 1.0, 0.3469], ["N", 0.6667, 0.1667, 0.3469], ["N", 0.8333, 0.5, 0.3469], ["N", 0.0, 0.8333, 0.3469], ["N", 1.0, 0.3333, 0.3469], ["H", 0.3333, 1.0, 0.3261], ["H", 0.1667, 0.1667, 0.3261], ["H", 0.3333, 0.5, 0.3261], ["H", 0.5, 0.8333, 0.3261], ["H", 0.6667, 0.6667, 0.3261], ["H", 0.6667, 0.1667, 0.3261], ["H", 0.8333, 0.5, 0.3261], ["H", 0.0, 0.8333, 0.3261], ["H", 1.0, 0.3333, 0.3261], ["Ga", 0.007, 0.4988, 0.9986], ["Ga", 0.1726, 0.8315, 0.9975], ["Ga", 0.9991, 0.9928, 0.9984], ["Ga", 0.1668, 0.3306, 0.0021], ["Ga", 0.337, 0.6655, 0.0004], ["Ga", 0.3325, 0.1677, 0.9975], ["Ga", 0.5029, 0.5009, 0.0038], ["Ga", 0.6718, 0.8361, 0.0001], ["Ga", 0.504, 0.9995, 0.9971], ["Ga", 0.6626, 0.3324, 0.9991], ["Ga", 0.8363, 0.6664, 0.0073], ["Ga", 0.8369, 0.1669, 0.9988], ["N", 0.1699, 0.6654, 0.0128], ["N", 0.3375, 0.0024, 0.0109], ["N", 0.1658, 0.1611, 0.0128], ["N", 0.3351, 0.4997, 0.0143], ["N", 0.5031, 0.8339, 0.0128], ["N", 0.4982, 0.3306, 0.0138], ["N", 0.6719, 0.6708, 0.0149], ["N", 0.837, 0.0006, 0.013], ["N", 0.6678, 0.1674, 0.0117], ["N", 0.836, 0.4972, 0.0121], ["N", 0.0069, 0.8304, 0.0133], ["N", 0.9991, 0.3321, 0.0137], ["Ga", 0.167, 0.6668, 0.0522], ["Ga", 0.3346, 0.0009, 0.0513], ["Ga", 0.167, 0.1655, 0.0523], ["Ga", 0.3327, 0.5003, 0.0534], ["Ga", 0.5002, 0.834, 0.0523], ["Ga", 0.499, 0.3313, 0.0529], ["Ga", 0.6664, 0.6682, 0.0543], ["Ga", 0.8344, 0.0008, 0.0523], ["Ga", 0.6664, 0.1658, 0.0517], ["Ga", 0.8339, 0.4973, 0.0529], ["Ga", 0.0035, 0.8355, 0.0532], ["Ga", 0.9991, 0.3327, 0.0528], ["N", 0.0, 0.5, 0.0659], ["N", 0.1667, 0.8333, 0.0659], ["N", 0.0, 0.0, 0.0659], ["N", 0.1667, 0.3333, 0.0659], ["N", 0.3333, 0.6667, 0.0659], ["N", 0.3333, 0.1667, 0.0659], ["N", 0.5, 0.5, 0.0659], ["N", 0.6667, 0.8333, 0.0659], ["N", 0.5, 0.0, 0.0659], ["N", 0.6667, 0.3333, 0.0659], ["N", 0.8333, 0.6667, 0.0659], ["N", 0.8333, 0.1667, 0.0659], ["Ga", 0.0, 0.5, 0.1058], ["Ga", 0.1667, 0.8333, 0.1058], ["Ga", 0.0, 0.0, 0.1058], ["Ga", 0.1667, 0.3333, 0.1058], ["Ga", 0.3333, 0.6667, 0.1058], ["Ga", 0.3333, 0.1667, 0.1058], ["Ga", 0.5, 0.5, 0.1058], ["Ga", 0.6667, 0.8333, 0.1058], ["Ga", 0.5, 0.0, 0.1058], ["Ga", 0.6667, 0.3333, 0.1058], ["Ga", 0.8333, 0.6667, 0.1058], ["Ga", 0.8333, 0.1667, 0.1058], ["N", 0.1667, 0.6667, 0.1188], ["N", 0.3333, 1.0, 0.1188], ["N", 0.1667, 0.1667, 0.1188], ["N", 0.3333, 0.5, 0.1188], ["N", 0.5, 0.8333, 0.1188], ["N", 0.5, 0.3333, 0.1188], ["N", 0.6667, 0.6667, 0.1188], ["N", 0.8333, 1.0, 0.1188], ["N", 0.6667, 0.1667, 0.1188], ["N", 0.8333, 0.5, 0.1188], ["N", 0.0, 0.8333, 0.1188], ["N", 1.0, 0.3333, 0.1188], ["Ga", 0.1667, 0.6667, 0.1587], ["Ga", 0.3333, 1.0, 0.1587], ["Ga", 0.1667, 0.1667, 0.1587], ["Ga", 0.3333, 0.5, 0.1587], ["Ga", 0.5, 0.8333, 0.1587], ["Ga", 0.5, 0.3333, 0.1587], ["Ga", 0.6667, 0.6667, 0.1587], ["Ga", 0.8333, 1.0, 0.1587], ["Ga", 0.6667, 0.1667, 0.1587], ["Ga", 0.8333, 0.5, 0.1587], ["Ga", 0.0, 0.8333, 0.1587], ["Ga", 1.0, 0.3333, 0.1587], ["N", 0.0, 0.5, 0.1718], ["N", 0.1667, 0.8333, 0.1718], ["N", 0.0, 0.0, 0.1718], ["N", 0.1667, 0.3333, 0.1718], ["N", 0.3333, 0.6667, 0.1718], ["N", 0.3333, 0.1667, 0.1718], ["N", 0.5, 0.5, 0.1718], ["N", 0.6667, 0.8333, 0.1718], ["N", 0.5, 0.0, 0.1718], ["N", 0.6667, 0.3333, 0.1718], ["N", 0.8333, 0.6667, 0.1718], ["N", 0.8333, 0.1667, 0.1718], ["Ga", 0.0, 0.5, 0.2116], ["Ga", 0.1667, 0.8333, 0.2116], ["Ga", 0.0, 0.0, 0.2116], ["Ga", 0.1667, 0.3333, 0.2116], ["Ga", 0.3333, 0.6667, 0.2116], ["Ga", 0.3333, 0.1667, 0.2116], ["Ga", 0.5, 0.5, 0.2116], ["Ga", 0.6667, 0.8333, 0.2116], ["Ga", 0.5, 0.0, 0.2116], ["Ga", 0.6667, 0.3333, 0.2116], ["Ga", 0.8333, 0.6667, 0.2116], ["Ga", 0.8333, 0.1667, 0.2116], ["N", 0.1667, 0.6667, 0.2247], ["N", 0.3333, 1.0, 0.2247], ["N", 0.1667, 0.1667, 0.2247], ["N", 0.3333, 0.5, 0.2247], ["N", 0.5, 0.8333, 0.2247], ["N", 0.5, 0.3333, 0.2247], ["N", 0.6667, 0.6667, 0.2247], ["N", 0.8333, 1.0, 0.2247], ["N", 0.6667, 0.1667, 0.2247], ["N", 0.8333, 0.5, 0.2247], ["N", 0.0, 0.8333, 0.2247], ["N", 1.0, 0.3333, 0.2247], ["H", 0.3333, 1.0, 0.2454], ["H", 0.1667, 0.1667, 0.2454], ["H", 0.3333, 0.5, 0.2454], ["H", 0.5, 0.8333, 0.2454], ["H", 0.6667, 0.6667, 0.2454], ["H", 0.6667, 0.1667, 0.2454], ["H", 0.8333, 0.5, 0.2454], ["H", 0.0, 0.8333, 0.2454], ["H", 1.0, 0.3333, 0.2454], ["O", 0.4691, 0.5096, 0.6718], ["Sr", 0.9731, 0.7822, 0.8324], ["O", 0.9293, 0.0455, 0.7131], ["O", 0.0989, 0.509, 0.6068], ["O", 0.8424, 0.9866, 0.9112], ["O", 0.1177, 0.0315, 0.8267], ["O", 0.7687, 0.5969, 0.6758], ["Hf", 0.703, 0.0052, 0.936], ["O", 0.2034, 0.7319, 0.7248], ["Sr", 0.7989, 0.3167, 0.6499], ["O", 0.4759, 0.0321, 0.7993], ["O", 0.8292, 0.1557, 0.9617], ["Hf", 0.5213, 0.6612, 0.9402], ["O", 0.78, 0.1843, 0.7545], ["O", 0.5629, 0.3424, 0.906], ["O", 0.55, 0.2737, 0.6682], ["O", 0.2332, 0.4049, 0.8308], ["Hf", 0.6997, 0.5299, 0.8822], ["O", 0.1503, 0.3623, 0.6989], ["Sr", 0.8838, 0.1724, 0.8786], ["Sr", 0.4519, 0.3172, 0.63], ["O", 0.5384, 0.555, 0.8644], ["Sr", 0.6526, 0.8049, 0.875], ["Hf", 0.7501, 0.577, 0.7605], ["O", 0.5802, 0.8293, 0.8011], ["Sr", 0.8292, 0.4154, 0.8127], ["Sr", 0.8178, 0.3671, 0.9314], ["O", 0.6022, 0.4402, 0.7269], ["Sr", 0.3119, 0.4959, 0.8791], ["O", 0.339, 0.2016, 0.9599], ["O", 0.316, 0.5086, 0.7536], ["Hf", 0.2998, 0.0441, 0.8091], ["O", 0.2188, 0.886, 0.654], ["O", 0.3468, 0.6556, 0.9624], ["O", 0.5283, 0.8224, 0.9179], ["O", 0.3401, 0.6924, 0.8485], ["O", 0.0475, 0.4497, 0.7907], ["O", 0.5788, 0.5832, 0.7759], ["O", 0.6896, 0.3939, 0.6108], ["O", 0.1995, 0.9308, 0.7776], ["Sr", 0.5041, 0.712, 0.6384], ["Sr", 0.7866, 0.807, 0.6957], ["Hf", 0.1374, 0.989, 0.6336], ["O", 0.1967, 0.8217, 0.9612], ["Sr", 0.1, 0.1505, 0.936], ["O", 0.0703, 0.3425, 0.9095], ["Sr", 0.3263, 0.6134, 0.7076], ["O", 0.2416, 0.6467, 0.9139], ["Hf", 0.3429, 0.8354, 0.9364], ["O", 0.2173, 0.1579, 0.6585], ["O", 0.6995, 0.1388, 0.9089], ["O", 0.3492, 0.7694, 0.6064], ["O", 0.6511, 0.6329, 0.9167], ["O", 0.527, 0.1205, 0.7249], ["Hf", 0.0971, 0.1713, 0.6915], ["Sr", 0.9717, 0.598, 0.7011], ["O", 0.3134, 0.7101, 0.7921], ["O", 0.7159, 0.8278, 0.6091], ["Sr", 0.0863, 0.674, 0.7683], ["Hf", 0.4523, 0.874, 0.8265], ["O", 0.6466, 0.3649, 0.7748], ["Hf", 0.7015, 0.2961, 0.7394], ["O", 0.8009, 0.1372, 0.6112], ["Sr", 0.0404, 0.3391, 0.7487], ["O", 0.5401, 0.5296, 0.9676], ["O", 0.9434, 0.8988, 0.6527], ["O", 0.1629, 0.3353, 0.9657], ["O", 0.9426, 0.1688, 0.8315], ["Hf", 0.5902, 0.445, 0.6874], ["O", 0.0136, 0.0405, 0.6076], ["Sr", 0.7658, 0.0651, 0.797], ["O", 0.0844, 0.798, 0.6073], ["Sr", 0.04, 0.9771, 0.7504], ["O", 0.2983, 0.1099, 0.6067], ["O", 0.3656, 0.462, 0.9262], ["O", 0.2219, 0.1417, 0.718], ["Sr", 0.4006, 0.9264, 0.7535], ["O", 0.318, 0.9334, 0.9061], ["O", 0.3361, 0.2402, 0.8023], ["Hf", 0.8446, 0.0085, 0.6357], ["O", 0.0511, 0.5951, 0.8364], ["O", 0.9917, 0.9541, 0.9628], ["O", 0.4403, 0.5045, 0.6085], ["O", 0.6716, 0.8278, 0.9626], ["O", 0.9669, 0.181, 0.6581], ["Sr", 0.3532, 0.064, 0.6902], ["O", 0.8651, 0.6416, 0.7936], ["Hf", 0.4929, 0.3659, 0.9418], ["Sr", 0.3865, 0.3293, 0.7547], ["O", 0.3008, 0.9269, 0.8409], ["O", 0.8294, 0.7381, 0.8694], ["O", 0.0218, 0.4927, 0.9613], ["Sr", 0.8939, 0.7873, 0.9255], ["O", 0.5148, 0.9789, 0.9597], ["Sr", 0.7177, 0.0629, 0.7077], ["O", 0.8773, 0.4961, 0.7454], ["O", 0.5326, 0.8005, 0.7375], ["O", 0.6834, 0.4083, 0.8498], ["O", 0.6114, 0.9904, 0.8501], ["O", 0.8659, 0.7406, 0.7355], ["Sr", 0.1585, 0.7289, 0.8786], ["O", 0.6914, 0.9199, 0.6637], ["O", 0.6454, 0.3525, 0.9625], ["O", 0.2759, 0.6372, 0.6587], ["O", 0.8751, 0.5694, 0.9034], ["O", 0.9862, 0.5734, 0.6501], ["Hf", 0.1756, 0.7007, 0.6349], ["Sr", 0.5102, 0.1168, 0.8817], ["Hf", 0.1886, 0.5555, 0.819], ["O", 0.7951, 0.3196, 0.7011], ["Hf", 0.4735, 0.6837, 0.7704], ["O", 0.0482, 0.1637, 0.7773], ["Sr", 0.5295, 0.4566, 0.8215], ["Hf", 0.17, 0.4787, 0.9399], ["Sr", 0.8382, 0.6544, 0.6305], ["Sr", 0.1807, 0.3988, 0.6445], ["Hf", 0.1194, 0.2047, 0.8147]]}, "definitions": "The barrier for holes is the channel's valence edge less the insulator's, and that for electrons is the insulator's conduction edge less the channel's. By our own rule, the glass's valence edge passes over one filled level for every 20 anions, which in oxides usually puts it 0.2 to 0.7 eV under the highest, and with nitrogen can put it further. Its conduction edge passes over up to as many empty levels that are spread over fewer than ten atoms.", "run_times": ["r²SCAN and HSE06 on the channel's crystal (4 atoms): 11 s on 16 vCPUs (Intel Xeon).", "melt, quench and vibrations of the glass with PET-MAD, 6 runs (101 atoms): 1,459 to 1,551 s each on 4 vCPUs (AMD EPYC).", "r²SCAN relaxation of the glass in the DFT code, 6 runs (101 atoms): 190 to 636 s each on 16 vCPUs (AMD EPYC, Intel Xeon).", "levels of the glass in the DFT code, once with HSE06 and twice with dielectric-dependent PBE0, 6 runs (101 atoms): 449 to 887 s each on 16 vCPUs (AMD EPYC, Intel Xeon).", "melt and quench of the insulator on the channel with PET-MAD, 10 runs (285 atoms): 770 to 1,426 s each on 16 vCPUs (AMD EPYC, Intel Xeon).", "r²SCAN relaxation of the stack in the DFT code, 10 runs (375 atoms): 594 to 1,557 s each on 16 vCPUs (AMD EPYC, Intel Xeon)."]}